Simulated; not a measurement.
{"formula": "Fe2BP3O12", "space_group": "P6_3/m", "property": "relaxed structure and ground state", "method": {"name": "vdW-DF3-opt2", "program": "VASP 6.6.1", "in_general": "The crystal is relaxed with density functional theory in VASP, a plane-wave PAW code, using vdW-DF3-opt2, a nonlocal van der Waals functional, with spin. DFT starts from a learned potential's guess (PET-MAD or PET-OMat) where that lies near the starting structure, and from the starting structure too where the guess goes far. A few collinear magnetic orders are tried wherever a moment survives, and the relaxation keeps the starting symmetry unless such an order lowers it. All this is at 0 K, for perfectly ordered crystals, without zero-point energy, spin–orbit coupling or a Hubbard U. VASP gives the energies, forces and stresses, and our own optimiser moves the atoms and the cell, with the stress corrected for the finite cutoff.", "caveats": ["This functional's exchange is a GGA's, which makes a magnetic insulator's gap far too narrow, or closes it. In our test rev-vdW-DF2 gave NiCl₂ 1.0 eV, where HSE06 gave 4.2."]}, "notes": ["This functional's exchange is a GGA's, which makes a magnetic insulator's gap far too narrow, or closes it. In our test rev-vdW-DF2 gave NiCl₂ 1.0 eV, where HSE06 gave 4.2."], "values": {"volume_Å3_per_atom": 11.52, "density_g_per_cm3": 3.26, "formation_energy_eV_per_atom": -2.078, "band_gap_eV": 1.25, "least_direct_gap_eV": 1.28, "magnetic_order": "antiferromagnetic", "net_spin_moment_μB_per_formula_unit": 0.0, "largest_atomic_spin_moment_μB": 3.74}, "structure": {"cell": {"a": 8.018, "c": 7.447}, "sites": [["Fe", "4f", "1/3", "2/3", 0.0469], ["B", "2a", 0, 0, 0.25], ["P", "6h", 0.3597, 0.0452, 0.25], ["O", "6h", 0.0634, 0.1929, 0.25], ["O", "6h", 0.1221, 0.5248, 0.25], ["O", "12i", 0.1665, 0.7352, 0.5793]], "relaxed_in": "vdW-DF3-opt2", "starting_structure": "a measured one from the Crystallography Open Database", "before_relaxation": {"space_group": "P6_3/m", "cell": {"a": 8.031, "c": 7.409}, "sites": [["Fe", "4f", "1/3", "2/3", 0.0481], ["B", "2a", 0, 0, 0.25], ["P", "6h", 0.3604, 0.045, 0.25], ["O", "6h", 0.0571, 0.1904, 0.25], ["O", "6h", 0.1263, 0.5214, 0.25], ["O", "12i", 0.1624, 0.7282, 0.5797]]}}, "measured": ["Measured at an unlisted temperature: a = 8.031 Å and c = 7.409 Å (Zhang et al., Journal of Solid State Chemistry, 2010; COD 1563586). The relaxed volume is 0.2% larger. In the measured cell, the relaxed fractional coordinates put every atom within 0.06 Å of its measured place."], "notes_on_the_results": {"notes": ["Relaxed Fe₂BP₃O₁₂: space group P6_3/m, 36 atoms in the primitive cell, 11.52 Å³ per atom, 3.26 g/cm³", "Neighbours: Fe has 6 O (3 at 1.93 and 3 at 2.13 Å) [FeO₆ octahedron, uneven bonds, angles 75 to 98°]. B has 3 O at 1.37 Å. P has 4 O (2 at 1.53, 1 at 1.54 and 1 at 1.60 Å). O1 has 1 B at 1.37 Å and 1 P at 1.60 Å (B–O–P 133°). O2 has 1 P at 1.54 Å and 2 Fe at 2.13 Å. O3 has 1 P at 1.53 Å and 1 Fe at 1.93 Å (P–O–Fe 141°). The shortest Fe–Fe distance is 3.03 Å.", "Formation energy: −2.078 eV per atom, from ferromagnetic bcc Fe (space group Im-3m), α-rhombohedral B (space group R-3m), black P (space group Cmce; measured enthalpies usually start from red P or else from white P, which lies higher) and O₂ molecules.", "Magnetism: antiferromagnetic, with no net moment. Spins are opposed in all of the Fe–Fe pairs at 3.03 Å. The spins form alternating (111) layers, 1.8 Å apart. The moments within atomic spheres, whose radii are about 0.4 of each atom's shortest bond and so grow with it, are Fe ±3.74, O3 ±0.11 μB.", "This is the lowest state found from ten collinear starts. On the structure relaxed from parallel spins, rougher runs with fewer k-points give the states these energies in meV per Fe, by the share of Fe–Fe pairs that are opposed: this order (all at 3.02 Å and none at 4.68 Å), −46; all at 3.02 Å and 1/3 at 4.68 Å, −40; all at 3.02 Å and 2/3 at 4.68 Å, −33; none at 3.02 Å and all at 4.68 Å, −28; parallel, 0. With each relaxed and with the full k-points, this state lies 47 meV per Fe below parallel spins. The list leaves out further states, from −25 up.", "Band gap (vdW-DF3-opt2): 1.25 eV, indirect, from L to Γ. The least direct gap is 1.28 eV, at A."]}, "run_times": {"this_calculation": ["The learned potential PET-OMat, first guess at the structure, which DFT may not use (36 atoms): 12 s on 4 vCPUs (AMD EPYC).", "VASP, vdW-DF3-opt2 single point, 14 runs: from 64 s (36 atoms, 3×3×3 k-mesh, light settings) to 61 min (72 atoms, 24 k-points, spin-polarised, light settings) on 32 vCPUs, summing to 2.7 h.", "The learned potential PET-OMat, finite-difference Hessian to precondition DFT's relaxation, 4 runs (36 atoms): 11 to 12 s each on 4 vCPUs, summing to 45 s.", "VASP, vdW-DF3-opt2 relaxation, 4 runs (36 atoms): from 9.8 min (3×3×3 k-mesh, spin-polarised, 5 steps) to 15 min (36 k-points, 8 steps) on 32 vCPUs, summing to 48 min.", "VASP, vdW-DF3-opt2 single point with band energies (36 atoms, 4×4×4 k-mesh, bands at 89 k-points, spin-polarised): 28 min on 32 vCPUs (AMD EPYC).", "Together these used 126 vCPU-hours."]}}